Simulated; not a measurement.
{"formula": "Zr2Mn3Si", "space_group": "P6_3/mmc", "property": "altermagnetism and spin splitting", "method": {"name": "r²SCAN", "program": "dft", "known_error": "Its classing of a given order agreed with a second analysis for all 137 antiferromagnets in our tests, so it is as sure as the calculated order and structure."}, "notes": ["In the calculated order, spins are parallel out to 2.58 Å, and opposed in 2/3 of the Mn–Mn pairs at 2.66 Å. The real crystal's pattern can be another.", "The remaining notes are on the crystal's structure and ground state.", "r²SCAN can give a metal moments that are too large, or that the real one lacks, and can choose the wrong order.", "r²SCAN's large moments on Mn made several metals' volumes over 5% too large in our tests."], "caution": "The crystal's structure or ground state is in some doubt; see the notes after the results.", "structure": {"cell": {"a": 5.235, "c": 8.217}, "sites": [["Zr", "4f", "1/3", "2/3", 0.055], ["Mn", "6h", 0.8309, 0.6618, 0.25], ["Si", "2a", 0, 0, 0]], "relaxed_in": "r²SCAN", "starting_structure": "a calculated one from the Open Quantum Materials Database"}, "values": {"is_altermagnet": false, "largest_spin_moment_within_a_sphere_μB": 3.25, "best_other_order_less_best_altermagnet_meV_per_magnetic_atom": -68}, "ground_state": {"method": "r²SCAN", "program": "dft", "energy_above_hull_meV_per_atom": 68, "magnetic_order": "antiferromagnetic", "kind_of_order_is_decided_in_this_method": false}, "notes_on_the_results": {"notes": ["It isn't an altermagnet, since a translation takes one spin's atoms to the other's, which makes the two spins' bands the same at every k-point. Of the orders that were searched, the best altermagnet lies 68 meV per Mn higher. That compares the best order of each sort on the structure and k-points of the search's rougher runs, and so leaves out what each gains by relaxing.", "The remaining notes are on the crystal's structure and ground state.", "The magnetic order is undecided, since the lowest states are too close to rank with confidence.", "In its magnetic order, a distortion strains the crystal by up to 0.5% and shifts atoms by up to 0.04 Å, which is averaged out in the structure that is given."]}}